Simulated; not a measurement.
{"series": "infrared bands: on amorphous SiO₂ with 4.1 OH per nm²: HfCl₄ loses one Cl after another, the first as it arrives from the gas", "what_changes": "the number of ligands already lost", "about": "These values are gathered from the members' own records, and the series may have further members that aren't given here. A pair of members is compared in the methods that have both. The methods disagree on it if two put it in opposite orders, each by more than any stated margin, and it's otherwise too close to tell if one is within that margin. Signs are counted likewise. A percentage is null where the mean size is within the margin. Agreement between methods doesn't show that they're right.", "quantities": [{"quantity": "the harmonic wavenumber of the highest heavy-atom stretch of OH on A, after the step, in cm⁻¹", "methods_and_checks": ["Plane-wave PAW DFT on slabs in VASP 6.6.1, with each method's force constants at its own minimum, for the atoms around the named group alone. In the quantity's name, M stands for an added group's central atom, A for one of the face's own atoms other than C, N, O or a chalcogen, and Hal for a halogen. A mean is over r²SCAN+rVV10's modes of that motion, by our code's assignment, whatever their phase or intensity, so neither it nor a highest mode need be where a member's band peaks. The other methods' modes are matched to those. Anharmonicity, which these values lack, lowers a stretch of H by about 4%, or more if it's hydrogen-bonded. Against 27 measured bands of groups on oxides and nitrides, mostly as powders or films, r²SCAN+rVV10's wavenumbers (with anharmonicity for stretches of H, and otherwise harmonic) are a median 1.5% off, or 27 cm⁻¹, with 11 too high. 25 are within 6%, and the worst is 9% off. Of 24 differences of 20 cm⁻¹ or more between like bands, 19 have the right sign, and their median error is 60%. 2 more measured bands couldn't be matched with a calculated one. 1 hadn't finished, and couldn't turn the verdict. That missed our marks, which were a median of 2.5%, nine in ten within 6%, four signs in five, and differences to 50%."], "members": [{"member": "0", "note": "Here it's the highest heavy-atom stretch of OH on Si.", "r²SCAN+rVV10": 1064.0, "rev-vdW-DF2": 1046.0, "PBEsol": 1052.0}, {"member": "2", "note": "Here it's the highest heavy-atom stretch of OH on Si.", "r²SCAN+rVV10": 952.0, "rev-vdW-DF2": 924.0, "PBEsol": 937.0}], "agreement": {"margin": 10.0, "all methods": {"on_each_member's_sign": {"agree": 2, "disagree": 0}, "on_each_pair's_order": {"agree": 1, "disagree": 0}}, "rev-vdW-DF2 against r²SCAN+rVV10": {"on_each_member's_sign": {"agree": 2, "disagree": 0}, "on_each_pair's_order": {"agree": 1, "disagree": 0}, "mean_difference": -23.0, "mean_absolute_difference_as_percent_of_the_mean_size": 2.3, "mean_absolute_difference_in_changes_between_members_as_percent_of_their_mean_size": 8.9}, "PBEsol against r²SCAN+rVV10": {"on_each_member's_sign": {"agree": 2, "disagree": 0}, "on_each_pair's_order": {"agree": 1, "disagree": 0}, "mean_difference": -13.5, "mean_absolute_difference_as_percent_of_the_mean_size": 1.3, "mean_absolute_difference_in_changes_between_members_as_percent_of_their_mean_size": 2.7}}}, {"quantity": "the harmonic wavenumber of the mean O–H stretch of OH on A, after the step, in cm⁻¹", "methods_and_checks": ["Plane-wave PAW DFT on slabs in VASP 6.6.1, with each method's force constants at its own minimum, for the atoms around the named group alone. In the quantity's name, M stands for an added group's central atom, A for one of the face's own atoms other than C, N, O or a chalcogen, and Hal for a halogen. A mean is over r²SCAN+rVV10's modes of that motion, by our code's assignment, whatever their phase or intensity, so neither it nor a highest mode need be where a member's band peaks. The other methods' modes are matched to those. Anharmonicity, which these values lack, lowers a stretch of H by about 4%, or more if it's hydrogen-bonded. Against 27 measured bands of groups on oxides and nitrides, mostly as powders or films, r²SCAN+rVV10's wavenumbers (with anharmonicity for stretches of H, and otherwise harmonic) are a median 1.5% off, or 27 cm⁻¹, with 11 too high. 25 are within 6%, and the worst is 9% off. Of 24 differences of 20 cm⁻¹ or more between like bands, 19 have the right sign, and their median error is 60%. 2 more measured bands couldn't be matched with a calculated one. 1 hadn't finished, and couldn't turn the verdict. That missed our marks, which were a median of 2.5%, nine in ten within 6%, four signs in five, and differences to 50%."], "members": [{"member": "1", "note": "Here it's the mean O–H stretch of OH on Si.", "r²SCAN+rVV10": 3831.0, "rev-vdW-DF2": 3698.0, "PBEsol": 3732.0}, {"member": "2", "note": "Here it's the mean O–H stretch of OH on Si.", "r²SCAN+rVV10": 3852.0, "rev-vdW-DF2": 3726.0, "PBEsol": 3753.0}], "agreement": {"margin": 10.0, "all methods": {"on_each_member's_sign": {"agree": 2, "disagree": 0}, "on_each_pair's_order": {"agree": 1, "disagree": 0}}, "rev-vdW-DF2 against r²SCAN+rVV10": {"on_each_member's_sign": {"agree": 2, "disagree": 0}, "on_each_pair's_order": {"agree": 1, "disagree": 0}, "mean_difference": -130.0, "mean_absolute_difference_as_percent_of_the_mean_size": 3.4, "mean_absolute_difference_in_changes_between_members_as_percent_of_their_mean_size": 33.3}, "PBEsol against r²SCAN+rVV10": {"on_each_member's_sign": {"agree": 2, "disagree": 0}, "on_each_pair's_order": {"agree": 1, "disagree": 0}, "mean_difference": -99.0, "mean_absolute_difference_as_percent_of_the_mean_size": 2.6, "mean_absolute_difference_in_changes_between_members_as_percent_of_their_mean_size": 0.0}}}]}